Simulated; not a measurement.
{"formula": "MgSO4", "space_group": "Pmn2_1", "property": "electric field gradients and quadrupole couplings", "method": {"name": "r²SCAN", "program": "dft", "known_error": "In our tests on 74 crystals, 83 quadrupole couplings of various elements lay typically 10% from the measured ones, and within 25% four times in five, though small ones can be far off."}, "notes": ["The gradients are for atoms at rest. Vzz is the tensor's principal value of largest size. A coupling is the size of eQVzz/h, for the isotope's tabulated quadrupole moment Q (Stone, IAEA, INDC(NDS)-0833, 2021). A site's number counts its element's sites in the structure's order.", "The remaining notes are on the crystal's structure and ground state.", "The gap in r²SCAN is typically 20 to 30% too narrow, by our tests."], "values": {"sites": {"Mg": {"Vzz_1e21_V_per_m2": -1.03, "asymmetry": 0.8, "Vzz_axis": "along a", "isotope": "25Mg", "quadrupole_coupling_size_MHz": 4.96, "highest_NQR_line_MHz": 1.36}, "S": {"Vzz_1e21_V_per_m2": -2.62, "asymmetry": 0.01, "isotope": "33S", "quadrupole_coupling_size_MHz": 4.4, "highest_NQR_line_MHz": 2.2}, "O1": {"Vzz_1e21_V_per_m2": 14.0, "asymmetry": 0.08, "isotope": "17O", "quadrupole_coupling_size_MHz": 8.65, "highest_NQR_line_MHz": 2.59}, "O2": {"Vzz_1e21_V_per_m2": 13.6, "asymmetry": 0.13, "isotope": "17O", "quadrupole_coupling_size_MHz": 8.41, "highest_NQR_line_MHz": 2.51}, "O3": {"Vzz_1e21_V_per_m2": 13.8, "asymmetry": 0.36, "isotope": "17O", "quadrupole_coupling_size_MHz": 8.56, "highest_NQR_line_MHz": 2.51}}}, "measured": ["Measured on MgSO4 (Cmcm): field gradient asymmetry 0.91 (for S, by solid-state NMR).", "Measured on MgSO4 (Cmcm): quadrupole coupling 2.14 MHz (for S, for ³³S, by solid-state NMR)."], "structure": {"cell": {"a": 5.907, "b": 4.701, "c": 4.624}, "sites": [["Mg", "2a", 0, 0.0736, 0], ["S", "2a", 0, 0.6669, 0.4279], ["O", "2a", 0, 0.3723, 0.3324], ["O", "2a", 0, 0.6952, 0.7425], ["O", "4b", 0.1992, 0.8221, 0.3021]], "relaxed_in": "r²SCAN", "starting_structure": "a calculated one from the Open Quantum Materials Database"}, "ground_state": {"method": "r²SCAN", "program": "dft", "energy_above_hull_meV_per_atom": 27, "magnetic_order": "none"}, "notes_on_the_results": {"notes": ["The remaining notes are on the crystal's structure and ground state.", "The crystal lies 27 meV per atom above another structure of this formula, a measured one (COD 2300128) in space group Cmcm."]}, "run_times": {"this_property": ["r²SCAN single point with electric field gradients (12 atoms, 300 k-points): 17 s on 4 vCPUs (Intel Xeon)."]}}